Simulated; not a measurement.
{"formula": "La2YInC", "space_group": "P4/mmm", "property": "plasma frequency and Fermi velocity", "method": {"name": "r²SCAN", "program": "The DFT code and BoltzTraP2 26.3.1", "known_error": "In our tests on 28 metals, its plasma frequencies missed the measured ones by 13% in the median and were mostly too high, most of all in the magnets Fe and FeSn, at 1.7 and 2.6 times the measured."}, "notes": ["BoltzTraP2 interpolated the bands from 945 irreducible k-points. The sums over the Fermi surface are at 300 K, without spin–orbit coupling. The plasma frequency is Drude's, unscreened. All electrons are taken to have one mean free path λ, which isn't calculated. Correlations that make electrons heavier are left out."], "values": {"plasma_frequency_eV": 1.35, "rms_fermi_velocity_1e5_m_per_s": 2.34, "resistivity_times_mean_free_path_1e-16_ohm_m2": 72.1, "lowest_plasma_frequency_eV": 1.27, "highest_plasma_frequency_eV": 1.39, "resistivity_times_mean_free_path_along_best_axis_1e-16_ohm_m2": 70.9, "resistivity_times_mean_free_path_along_worst_axis_1e-16_ohm_m2": 74.6}, "structure": {"cell": {"a": 5.251, "c": 4.971}, "sites": [["La", "2e", 0, 0.5, 0.5], ["Y", "1a", 0, 0, 0], ["In", "1c", 0.5, 0.5, 0], ["C", "1b", 0, 0, 0.5]], "relaxed_in": "r²SCAN", "starting_structure": "a calculated one from the Alexandria database"}, "ground_state": {"method": "r²SCAN", "program": "dft", "energy_above_hull_meV_per_atom": 39, "magnetic_order": "none"}, "notes_on_the_results": {"notes": ["The plasma frequency is 1.39 eV in the ab plane and 1.27 along c, with a root mean square of 1.35. On their own k-mesh, these sums have 0.35 states per eV and atom at the Fermi level.", "The resistivity times λ is 70.9 × 10⁻¹⁶ Ω m² in the ab plane and 74.6 along c, with a harmonic mean of 72.1."]}, "run_times": {"this_property": ["r²SCAN single point with band energies, 2 runs (5 atoms, 320 k-points): 8 s (bands at 70 k-points) and 10 s (bands at 150 k-points) on 4 vCPUs (AMD EPYC).", "r²SCAN single point with band energies, 5 runs (5 atoms, 320 k-points): from 7 s (bands at 364 k-points) to 13 s (bands at 945 k-points) on 16 vCPUs, summing to 48 s.", "BoltzTraP2, band interpolation and Boltzmann transport, 4 runs (5 atoms, 7 bands): from 3 s (70 irreducible k-points) to 9 s (945 irreducible k-points) on 4 vCPUs, summing to 20 s.", "Together these used 15 vCPU-minutes."]}}